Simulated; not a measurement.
{"formula": "RhP3", "space_group": "Im-3", "property": "plasma frequency and Fermi velocity", "method": {"name": "r²SCAN", "program": "The DFT code and BoltzTraP2 26.3.1", "known_error": "In our tests on 28 metals, its plasma frequencies missed the measured ones by 13% in the median and were mostly too high, most of all in the magnets Fe and FeSn, at 1.7 and 2.6 times the measured."}, "notes": ["BoltzTraP2 interpolated the bands from 777 irreducible k-points. The sums over the Fermi surface are at 300 K, without spin–orbit coupling. The plasma frequency is Drude's, unscreened. All electrons are taken to have one mean free path λ, which isn't calculated. Correlations that make electrons heavier are left out."], "caution": "Some of these results are doubtful; see the notes after them.", "structure": {"cell": {"a": 8.026}, "sites": [["Rh", "8c", 0.25, 0.25, 0.25], ["P", "24g", 0, 0.1396, 0.355]], "relaxed_in": "r²SCAN", "starting_structure": "a calculated one from the Materials Project"}, "values": {"plasma_frequency_eV": 0.86, "rms_fermi_velocity_1e5_m_per_s": 2.79, "resistivity_times_mean_free_path_1e-16_ohm_m2": 266}, "ground_state": {"method": "r²SCAN", "program": "dft", "energy_above_hull_meV_per_atom": 0, "magnetic_order": "none"}, "notes_on_the_results": {"notes": ["In this method it has few carriers, whose number rests on a slight overlap of the bands, so these figures are only rough.", "The remaining notes are on the crystal's structure and ground state.", "The ground state's bands, in r²SCAN, touch or overlap only slightly, and that functional can close a real gap."]}, "run_times": {"this_property": ["r²SCAN single point with band energies (16 atoms, 6×6×6 k-mesh, bands at 23 k-points): 11 s on 4 vCPUs (AMD EPYC).", "r²SCAN single point with band energies, 8 runs (16 atoms, 6×6×6 k-mesh): from 5 s (bands at 57 k-points) to 31 s (bands at 777 k-points) on 16 vCPUs, summing to 2.6 min.", "BoltzTraP2, band interpolation and Boltzmann transport, 5 runs (16 atoms, 4 bands): from 2 s (23 irreducible k-points) to 9 s (777 irreducible k-points) on 4 vCPUs (AMD EPYC), summing to 22 s.", "Together these used 44 vCPU-minutes."]}}